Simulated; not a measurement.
{"formula": "ZnGa2S4", "space_group": "I-42m", "property": "effective masses", "method": {"name": "r²SCAN without spin–orbit coupling or phonons, as the bare bands' conductivity masses, averaged over each edge's carriers at 300 K", "program": "The DFT code and BoltzTraP2 26.3.1", "known_error": "In our tests against HSE06 with spin–orbit coupling, r²SCAN's mean masses were 8% off for the electrons of 12 semiconductors and 13% off for the holes of nine, which were mostly too light."}, "notes": ["A carrier's mass is the harmonic mean over directions.", "The distance to the next band is the least at one k-point, among the states within 0.1 eV of the edge.", "Spin–orbit coupling splits a degenerate valence top, and can make the holes' density-of-states mass lighter.", "The remaining notes are on the crystal's structure and ground state.", "The gap in r²SCAN is typically 20 to 30% too narrow, by our tests."], "caution": "The crystal's structure or ground state is in some doubt; see the notes after the results.", "structure": {"cell": {"a": 5.192, "c": 10.801}, "sites": [["Zn", "2a", 0, 0, 0], ["Ga", "4d", 0, 0.5, 0.25], ["S", "8i", 0.2392, 0.2392, 0.377]], "relaxed_in": "r²SCAN", "starting_structure": "a calculated one from the Alexandria database"}, "values": {"electron_mass_mₑ": 0.25, "electron_masses_by_direction_mₑ": {"in the ab plane": 0.23, "along c": 0.28}, "electron_density_of_states_mass_mₑ": 0.24, "effective_density_of_conduction_states_at_300_K_per_cm3": 2.9e+18, "conduction_bottom_at": "Γ", "distance_to_the_next_conduction_band_eV": 0.85, "hole_mass_mₑ": 0.81, "hole_masses_by_direction_mₑ": {"in the ab plane": 0.71, "along c": 1.1}, "hole_density_of_states_mass_mₑ": 2.5, "effective_density_of_valence_states_at_300_K_per_cm3": 9.9e+19, "valence_top_at": "Γ", "distance_to_the_next_valence_band_eV": 0.0}, "ground_state": {"method": "r²SCAN", "program": "dft", "energy_above_hull_meV_per_atom": 9, "magnetic_order": "none"}, "notes_on_the_results": {"notes": ["Two bands meet at the valence top, to within 5 meV.", "The remaining notes are on the crystal's structure and ground state.", "The crystal lies 9 meV per atom above another structure of this formula, one from the Materials Project in space group I-4."]}, "run_times": {"this_property": ["r²SCAN single point with band energies, 3 runs (7 atoms, 75 k-points): from 8 s (bands at 48 k-points) to 18 s (bands at 225 k-points) on 4 vCPUs (AMD EPYC), summing to 37 s.", "r²SCAN single point with band energies, 3 runs (7 atoms, 75 k-points): from 10 s (bands at 320 k-points) to 12 s (bands at 252 k-points) on 16 vCPUs (AMD EPYC), summing to 33 s.", "BoltzTraP2, band interpolation and Boltzmann transport (7 atoms, 4 bands, 691 irreducible k-points): 26 s on 4 vCPUs (AMD EPYC).", "Together these used 13 vCPU-minutes."]}}